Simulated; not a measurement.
{"fragment": "cyclo[C(CH2CH3)(O)CHCHCHCH]", "formula": "C7H9O", "face": "Rh(211)", "about": "Part of a network of reactions for the thermal atomic layer deposition of Rh on itself. The slab was cut from the crystal at rev-vdW-DF2's lattice (a = 3.811 Å), and is 8.4 Å thick, with its lowest 50% of atoms held. It has (111) terraces three atoms wide, between (100) steps. In rev-vdW-DF2's tests of this slab with Cl, CO and an adatom, a finer k-mesh than the energies' moved an energy of adsorption by up to 0.02 eV (1.3%), a wider cell (where the site was the same) by 0.006 eV (0.4%), and more held layers by 0.03 eV (1.7%), where the percentages are of those energies' mean size. The clean slab has no moment in rev-vdW-DF2, but r²SCAN+rVV10 has a magnetic state that is 2 meV an atom lower, which isn't used.", "method": "Plane-wave PAW DFT. rev-vdW-DF2 made the structures and vibrations, from starts that learned potentials proposed, and r²SCAN+rVV10, optB88-vdW and RPBE are single points on those structures. optB88-vdW is close kin to rev-vdW-DF2, so their agreement shows little, and RPBE has no dispersion, so it binds large fragments too weakly. A star marks what is adsorbed. Each fragment is alone in its cell on a clean face, where a film that grows is crowded and rough. Energies are electronic, with no zero-point energy unless they say so. The slab is Rh72, with its lowest 36 atoms held, in a cell of 1.07 nm² by 27.5 Å, with a dipole correction. Its k-mesh is 2×2 shifted for structures and 3×3 for energies, which are extrapolated from a Gaussian smearing of 0.2 eV. Each energy had a search for lower electronic states. rev-vdW-DF2's also tested for a magnet, and the other methods have spin only where it found one. Free molecules and solids were relaxed in rev-vdW-DF2 too, in cells and meshes of their own, and each method has one cutoff for them and the slab. Atoms count as bonded within 1.22 times the sum of their covalent radii plus 0.1 Å, and hollows of different stacking aren't told apart. Wavenumbers are with the slab held still, so by the reduced mass the stretch of a bond to one of its atoms is too low, by up to about half where that atom is much the lighter.", "search": "The learned potential PET-MAD relaxed 112 starts, which were made by docking it at random sites. It then tried 96 changes to the lowest. Another learned potential relaxed 144 more starts. DFT relaxed 5 of the proposed structures.", "known_errors": ["Against 9 binding energies of H, O and small molecules on Ru, Rh and Ir, derived from measurements, the mean absolute error was 0.33 eV (29% of the mean size) in rev-vdW-DF2, 0.49 (43%) in r²SCAN+rVV10, 0.33 (29%) in optB88-vdW and 0.29 (25%) in RPBE. In rev-vdW-DF2, all of them were too strong. RPBE's error is mostly that of NH₃ and two alkanes, which it binds too weakly or not at all. In rev-vdW-DF2, 7 differences between them of over 0.2 eV (0.61 on average) were 25% off, and 100% had the right sign. So rev-vdW-DF2 missed our pass mark (0.2 eV and 25%, with differences under 50% off and 85% right in sign). Trends between faces are barely tested. No measured case had a halogen, a precursor or a large ligand, or was on Mo or a compound.", "A random 75 early fragments were searched again, about three times as hard and from another seed. In rev-vdW-DF2 that found a state over 0.1 eV lower (3% of a mean formation energy) in 6 of them, by at most 0.8 eV. The larger ones among them had had about 50 to 65 starts on PET-MAD, where later ones have 112."], "first_starts_that_became_something_else_on_PET-MAD": {"CH3CH2C(O)CHCHCHCH*": 9, "cyclo[C(CH2CH3)(O)CHCCHCH]* + H*": 4, "[CH3][CH2][C]12[CH][C][CH][CH]1[O]2* + H*": 2, "[CH3][CH2][C]12[CH][CH][CH][CH]1[O]2*": 2, "others": 2}, "formation_energy_eV": {"reaction": "7 CH4(g) + H2O(g) → cyclo[C(CH2CH3)(O)CHCHCHCH]* + 10.5 H2(g)", "rev-vdW-DF2": 5.47, "r²SCAN+rVV10": 6.08, "optB88-vdW": 5.46, "RPBE": 8.3, "range": "2.84 eV, 45% of their mean size (0.62 eV without RPBE)", "signs": "agree"}, "in_rev-vdW-DF2": {"bonded": "O to 2 Rh; C to 1 Rh (×4)", "bonds_to_the_slab_Å": {"O9–Rh(s)": [2.04, 2.12], "C10–Rh(s)": [2.17], "C12–Rh(s)": [2.23], "C14–Rh(s)": [2.15], "C16–Rh(s)": [2.14]}, "own_bonds_Å": {"C1–C5": 1.53, "C5–C8": 1.53, "C8–O9": 1.46, "C8–C10": 1.53, "C10–C12": 1.42, "C12–C14": 1.47, "C8–C16": 1.54, "C14–C16": 1.47}, "bader_charge_e": -0.55, "bader_charges_e": {"C1": 0.03, "C5": 0.05, "C8": 0.45, "O9": -0.89, "C10": -0.1, "C12": -0.09, "C14": -0.09, "C16": -0.11}, "work_function_eV": {"clean": 5.15, "with_it": 4.44}, "d_band_centre_of_the_bonded_atoms_when_clean_eV": -1.73, "largest_move_of_a_slab_atom_Å": 0.19, "wavenumbers_cm-1": "70 83 119 125 168 214 262 299 335 357 433 461 491 570 580 634 717 758 772 780 805 876 893 909 934 955 966 1011 1034 1064 1095 1144 1208 1249 1271 1304 1312 1355 1362 1418 1449 1452 2927 2951 2965 3007 3012 3017 3023 3025 3076", "poses_and_their_eV_above_it_on_the_structures_mesh": [["O to 2 Rh; C to 1 Rh (×4)", 0.0], ["O to 1 Rh; C to 1 Rh (×4)", 0.02], ["O to 3 Rh; C to 1 Rh (×4)", 0.13], ["O to 2 Rh; C to 2 Rh; H to 1 Rh; C to 1 Rh (×3)", 0.43]], "structure_Å": "C1 0.00 0.00 4.06; H2 0.26 0.94 3.55; H3 -0.02 0.19 5.14; H4 -1.02 -0.29 3.75; C5 1.02 -1.09 3.73; H6 0.76 -2.04 4.23; H7 2.02 -0.79 4.10; C8 1.16 -1.37 2.24; O9 1.58 -0.14 1.57; C10 -0.09 -2.00 1.62; H11 -1.08 -1.66 1.92; C12 0.18 -3.36 1.30; H13 -0.57 -4.15 1.29; C14 1.62 -3.64 1.42; H15 1.97 -4.62 1.78; C16 2.25 -2.39 1.86; H17 3.15 -2.42 2.49; Rh(s) 2.65 -1.24 0.10; Rh(s) 0.43 0.55 0.04; Rh(s) 0.07 -2.10 -0.54; Rh(s) 2.22 -3.78 -0.64"}, "run_times": ["a search for a fragment's poses with the learned potential PET-MAD (89 atoms): 585 s on 16 vCPUs (AMD EPYC).", "relaxations with a learned potential, and not DFT (89 atoms): 16 s on one shared H100.", "rev-vdW-DF2 relaxation of a slab, 6 runs (72 to 89 atoms): 34 to 205 s each on 16 vCPUs (AMD EPYC, Intel Xeon).", "rev-vdW-DF2 single point on a slab, with a search for lower electronic states, 3 runs (72 to 89 atoms): 21 to 613 s each on 16 vCPUs (AMD EPYC, Intel Xeon).", "r²SCAN+rVV10 single point on a slab, with a search for lower electronic states, 2 runs (72 to 89 atoms): 139 to 246 s each on 16 vCPUs (AMD EPYC).", "optB88-vdW single point on a slab, with a search for lower electronic states, 2 runs (72 to 89 atoms): 38 to 75 s each on 16 vCPUs (AMD EPYC).", "RPBE single point on a slab, with a search for lower electronic states, 2 runs (72 to 89 atoms): 29 to 107 s each on 16 vCPUs (AMD EPYC, Intel Xeon).", "rev-vdW-DF2 force constants of an adsorbate by finite differences in the DFT code, 3 runs (89 atoms): 828 to 2,193 s each on 16 vCPUs (AMD EPYC, Intel Xeon)."]}